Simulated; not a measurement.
{"material": "amorphous SiO₂/largely crystalline HfO₂ with an oxide layer of 75% W and 25% Ge", "family": "dipole layers between amorphous silica and largely crystalline hafnia", "design": {"dopant": "W", "codopant": "Ge", "share": 25}, "added_cations_1e14_per_cm2": {"Ge": 1.81, "W": 5.44}, "method": "Learned potentials made this structure. NEP89 quenched the two films, and PET-MAD relaxed them, and then, with every mass set to 25 u, melted the middle of the stack at 5000 K, held it at 3200 K for 4.5 ps, cooled it to 1400 K in 9 ps and then to 100 K, and relaxed it. r²SCAN at 500 eV (PAW, Γ point, dipole correction) then relaxed it for up to 12 steps, towards 0.12 eV/Å. Atoms tagged 0 stayed where the potentials put them, and those tagged 2 moved as one body. The undoped stacks' and crystalline oxides' values were calculated beforehand in the DFT code, with the same PAW files. A threshold shift is the vacuum step of a blank, which is the same stack with a layer of HfO₂, less this stack's.", "check_against_measurements": "This method missed its check: for six elements, differences between mean shifts were 0.32 V off, where 0.25 was allowed and predicting no change gives 0.44. That supports a large change's direction, and not its size. The other quantities are unchecked. No measured shift was compared for Ge. No measured shift was compared for W.", "limits": "There is no silicon channel, gate metal or fixed charge, and the layer was put at the interface by hand. The potentials have no explicit long-range electrostatics. PET-MAD's energies favour large dipoles more than r²SCAN's do, so it probably exaggerates differences between layers. The slab's free faces can set its gap. The melt's height is fixed by an assumed volume for each oxide, which the added thickness mostly repeats.", "note": "This is one small glass. Its step scatters from glass to glass by 0.6 to 1.2 V, depending on the layer, so only the mean of many is a prediction. A state's shares are as the DFT code divides it among the atoms, and another division would give other shares.", "zero_of_the_shifts": "The blank only adds HfO₂ to HfO₂, which should shift nothing, yet its vacuum step lies 0.26 ± 0.05 V from that of the stack with no layer, for an unknown cause. So the zero of these shifts is unsure by about that much, and those from the blank were mostly more negative than the measured ones.", "threshold_shift_of_all_cells_V": {"mean": -0.291, "standard_error": 0.09, "cells": 120, "mean_from_the_stack_with_no_layer": -0.028}, "r2SCAN": {"vacuum_step_hafnia_less_silica_eV": 1.054, "slab_gap_eV": 0.971, "highest_filled_state_shares": {"O": 0.95, "Si": 0.0, "Hf": 0.05, "W": 0.0, "Ge": 0.0}, "lowest_empty_state_shares": {"O": 0.41, "Si": 0.03, "Hf": 0.0, "W": 0.56, "Ge": 0.0}, "threshold_shift_V": -2.156, "largest_force_left_eV_per_angstrom": 0.433, "dopants": {"Ge": {"effective_coordination_number": 3.97, "oxygen_bond_angstrom": 1.735, "share_of_its_oxygens_on_Si": 0.5, "share_of_its_oxygens_on_Hf": 0.12}, "W": {"effective_coordination_number": 4.04, "oxygen_bond_angstrom": 1.804, "share_of_its_oxygens_on_Si": 0.17, "share_of_its_oxygens_on_Hf": 0.33}}, "Si_O_Si_bridges": 44, "oxygens_on_one_Si": 8, "O_O_bonds": 0}, "structure_from_the_learned_potentials": {"cell_angstrom": [10.5, 10.5, 30.0], "elements": "O Si O Si O O Si Si O Si O Si O O O O Si O O O O Si Si O O O Si O O O O O Si O O O O Si O O O O Si O O Si Si Si O O O Si O O Si O O O O O O Si Si O O O O O Si Si Si Si O O O O O Hf O Hf O Hf O O O O Hf O O O Hf O O O Hf Hf O O O O O Hf O O O Hf O O O O O Hf Hf Hf Hf Hf Hf O O Hf O O O O Hf Hf O Hf O O Hf O Hf O O O O Hf Hf Hf O O O O O O W O W O Ge O W O W O O W O Ge O O O O O O O W O O O O O O", "tags": "110001111000001110101000011001101010100010010100000011001001111111111100121211121111221212211211111221221222122112122122212212122222111122121211111111111111111111111111111111", "positions_angstrom": [[2.308, 4.061, 17.524], [7.471, 4.187, 11.288], [5.775, 4.204, 5.381], [0.482, 7.724, 6.024], [7.397, 4.171, 7.391], [3.011, 3.7, 9.747], [5.82, 0.81, 10.011], [2.594, 8.55, 11.993], [7.095, 4.894, 9.845], [7.151, 4.893, 5.944], [1.87, 5.605, 8.26], [2.647, 4.184, 8.27], [4.549, 8.046, 6.282], [10.038, 4.964, 7.256], [6.603, 2.134, 9.396], [6.058, 6.978, 10.937], [6.602, 6.415, 9.498], [0.224, 9.252, 5.48], [7.809, 7.516, 9.257], [6.677, 8.81, 7.395], [6.226, 3.586, 12.07], [1.114, 0.074, 5.932], [10.056, 5.0, 5.624], [2.691, 8.866, 8.185], [0.391, 0.531, 7.301], [2.558, 1.969, 11.67], [3.413, 4.317, 13.588], [0.072, 7.45, 7.6], [1.223, 1.496, 5.151], [10.233, 6.06, 9.849], [1.095, 7.882, 11.576], [8.544, 4.627, 5.12], [3.134, 9.782, 9.462], [0.797, 4.043, 5.144], [0.099, 1.164, 11.85], [3.434, 2.932, 5.435], [6.85, 10.041, 9.82], [5.918, 7.465, 6.913], [4.088, 4.281, 7.534], [10.306, 6.548, 5.142], [3.448, 7.68, 12.993], [8.363, 1.619, 7.486], [0.286, 5.98, 8.28], [0.622, 3.437, 10.672], [2.669, 10.062, 5.986], [7.115, 6.974, 12.182], [9.507, 0.617, 8.108], [7.537, 9.067, 8.74], [5.611, 6.534, 8.205], [2.092, 7.518, 5.972], [8.942, 9.605, 8.213], [4.738, 3.371, 6.338], [8.653, 3.095, 11.212], [9.762, 1.383, 9.507], [7.131, 2.637, 7.875], [1.788, 3.089, 7.398], [8.558, 7.834, 12.012], [5.706, 2.26, 7.108], [6.842, 6.506, 5.976], [6.209, 7.415, 13.415], [4.416, 0.295, 9.299], [9.984, 2.276, 10.814], [4.667, 7.083, 13.898], [3.456, 8.698, 10.64], [4.515, 5.481, 13.81], [2.124, 9.992, 12.564], [5.532, 1.005, 11.61], [1.831, 0.096, 10.028], [1.623, 0.663, 11.561], [2.195, 3.437, 11.1], [1.808, 2.898, 5.76], [3.081, 8.616, 6.62], [9.126, 7.969, 20.905], [2.014, 9.019, 24.876], [9.082, 2.706, 21.129], [5.514, 9.017, 24.872], [5.606, 0.397, 21.17], [0.269, 6.796, 20.732], [7.438, 0.272, 19.234], [3.765, 2.619, 24.438], [4.683, 2.689, 19.756], [3.685, 1.346, 20.688], [3.826, 10.196, 19.464], [1.94, 5.44, 21.226], [3.767, 4.089, 23.047], [7.266, 4.088, 23.056], [5.597, 4.309, 18.997], [2.023, 6.576, 24.821], [0.22, 0.096, 19.275], [0.264, 4.092, 23.06], [7.264, 2.615, 24.443], [0.113, 2.951, 19.204], [7.168, 3.082, 19.589], [9.014, 6.575, 24.828], [3.744, 6.671, 20.726], [0.283, 1.569, 20.706], [1.977, 9.556, 17.337], [5.322, 8.011, 20.624], [0.229, 5.43, 19.274], [2.018, 3.768, 24.868], [7.268, 1.362, 22.857], [5.767, 9.569, 19.262], [3.772, 6.617, 22.862], [0.256, 1.366, 22.862], [6.278, 1.57, 14.377], [5.517, 5.206, 23.344], [0.262, 9.337, 23.062], [7.267, 6.615, 22.866], [0.088, 4.979, 15.985], [3.763, 9.337, 23.055], [9.012, 3.766, 24.876], [8.958, 4.164, 19.646], [1.843, 4.146, 19.476], [3.766, 7.868, 24.449], [1.964, 9.39, 19.467], [0.264, 7.87, 24.456], [9.014, 5.207, 23.352], [2.066, 2.671, 20.869], [5.515, 1.323, 24.808], [7.264, 7.867, 24.452], [3.763, 1.362, 22.856], [0.366, 10.362, 15.809], [7.266, 9.334, 23.058], [5.516, 6.573, 24.822], [9.01, 9.399, 19.466], [0.263, 2.619, 24.446], [8.942, 9.281, 17.333], [5.515, 10.451, 23.339], [0.266, 6.618, 22.87], [9.012, 9.018, 24.88], [2.013, 10.454, 23.345], [5.512, 3.765, 24.869], [7.19, 6.86, 20.713], [3.734, 5.103, 19.474], [5.239, 8.608, 17.562], [7.272, 5.536, 19.252], [2.012, 1.327, 24.813], [9.012, 10.455, 23.346], [7.408, 1.524, 20.791], [2.017, 5.208, 23.346], [5.08, 5.832, 17.438], [9.01, 1.324, 24.819], [3.041, 1.235, 15.687], [1.968, 7.954, 20.891], [3.226, 7.592, 18.763], [1.93, 0.152, 21.193], [4.13, 7.26, 17.161], [4.122, 2.869, 13.552], [1.748, 0.975, 16.759], [8.998, 5.473, 21.237], [5.573, 2.2, 12.908], [2.322, 1.467, 18.365], [9.507, 3.491, 16.162], [8.614, 4.125, 17.549], [10.099, 6.851, 11.535], [2.318, 4.313, 14.727], [10.441, 7.639, 15.613], [6.463, 1.82, 16.266], [5.543, 5.492, 21.2], [1.824, 5.047, 16.228], [8.2, 1.747, 16.562], [7.914, 5.529, 12.142], [5.773, 0.546, 17.195], [8.586, 3.604, 14.708], [0.434, 2.303, 16.315], [7.326, 8.252, 19.234], [4.537, 7.724, 15.334], [0.088, 8.84, 16.816], [9.022, 0.179, 21.208], [2.454, 6.662, 16.382], [10.49, 5.717, 12.7], [2.633, 4.556, 12.162], [0.288, 8.135, 18.739], [5.853, 3.298, 17.048]]}, "structure_after_r2SCAN": {"cell_angstrom": [10.5, 10.5, 30.0], "elements": "O Si O Si O O Si Si O Si O Si O O O O Si O O O O Si Si O O O Si O O O O O Si O O O O Si O O O O Si O O Si Si Si O O O Si O O Si O O O O O O Si Si O O O O O Si Si Si Si O O O O O Hf O Hf O Hf O O O O Hf O O O Hf O O O Hf Hf O O O O O Hf O O O Hf O O O O O Hf Hf Hf Hf Hf Hf O O Hf O O O O Hf Hf O Hf O O Hf O Hf O O O O Hf Hf Hf O O O O O O W O W O Ge O W O W O O W O Ge O O O O O O O W O O O O O O", "tags": "110001111000001110101000011001101010100010010100000011001001111111111100121211121111221212211211111221221222122112122122212212122222111122121211111111111111111111111111111111", "positions_angstrom": [[1.72, 4.123, 17.475], [7.447, 4.148, 11.307], [5.775, 4.204, 5.381], [0.482, 7.724, 6.024], [7.397, 4.171, 7.391], [3.011, 3.714, 9.745], [5.801, 0.784, 9.994], [2.696, 8.531, 12.067], [7.146, 4.904, 9.855], [7.151, 4.893, 5.944], [1.87, 5.605, 8.26], [2.647, 4.184, 8.27], [4.549, 8.046, 6.282], [10.038, 4.964, 7.256], [6.593, 2.103, 9.37], [6.124, 6.979, 10.965], [6.622, 6.417, 9.515], [0.224, 9.252, 5.48], [7.818, 7.514, 9.227], [6.677, 8.81, 7.395], [6.157, 3.472, 11.919], [1.114, 0.074, 5.932], [10.056, 5.0, 5.624], [2.691, 8.866, 8.185], [0.391, 0.531, 7.301], [2.576, 1.92, 11.611], [3.486, 4.292, 13.561], [0.072, 7.45, 7.6], [1.223, 1.496, 5.151], [10.246, 6.068, 9.838], [1.208, 7.772, 11.71], [8.544, 4.627, 5.12], [3.134, 9.753, 9.484], [0.797, 4.043, 5.144], [0.105, 1.138, 11.852], [3.434, 2.932, 5.435], [6.842, 10.026, 9.81], [5.918, 7.465, 6.913], [4.088, 4.281, 7.534], [10.306, 6.548, 5.142], [3.599, 7.735, 13.067], [8.363, 1.619, 7.486], [0.286, 5.98, 8.28], [0.632, 3.395, 10.643], [2.669, 10.062, 5.986], [7.147, 6.908, 12.247], [9.507, 0.617, 8.108], [7.537, 9.067, 8.74], [5.611, 6.534, 8.205], [2.092, 7.518, 5.972], [8.942, 9.605, 8.213], [4.738, 3.371, 6.338], [8.659, 3.08, 11.209], [9.76, 1.362, 9.509], [7.131, 2.637, 7.875], [1.788, 3.089, 7.398], [8.636, 7.709, 12.007], [5.706, 2.26, 7.108], [6.842, 6.506, 5.976], [6.29, 7.421, 13.479], [4.407, 0.262, 9.259], [9.984, 2.254, 10.824], [4.766, 6.978, 13.946], [3.473, 8.67, 10.654], [4.649, 5.417, 13.536], [2.146, 9.967, 12.568], [5.486, 0.931, 11.571], [1.812, 0.035, 10.036], [1.626, 0.623, 11.57], [2.199, 3.4, 11.098], [1.808, 2.898, 5.76], [3.081, 8.616, 6.62], [8.726, 7.73, 20.986], [1.601, 8.733, 24.925], [8.615, 2.471, 21.118], [5.102, 8.731, 24.921], [5.177, -0.04, 21.278], [-0.134, 6.561, 20.813], [6.903, 0.003, 19.326], [3.352, 2.334, 24.487], [4.808, 2.368, 20.316], [3.341, 1.111, 20.825], [3.383, 10.076, 19.461], [1.54, 5.141, 21.242], [3.354, 3.803, 23.096], [6.854, 3.802, 23.106], [5.328, 4.007, 19.089], [1.61, 6.29, 24.87], [-0.152, -0.128, 19.363], [-0.149, 3.806, 23.109], [6.851, 2.329, 24.492], [-0.257, 2.683, 19.248], [6.969, 2.757, 19.281], [8.601, 6.289, 24.877], [3.336, 6.266, 20.765], [-0.147, 1.324, 20.776], [1.519, 9.36, 17.418], [4.885, 7.658, 20.731], [-0.177, 5.226, 19.336], [1.605, 3.482, 24.917], [6.856, 1.077, 22.906], [5.298, 9.23, 19.505], [3.36, 6.332, 22.911], [-0.156, 1.08, 22.911], [6.273, 1.462, 14.281], [5.104, 4.921, 23.394], [-0.151, 9.052, 23.112], [6.854, 6.33, 22.915], [-0.062, 4.719, 15.41], [3.35, 9.052, 23.105], [8.6, 3.481, 24.925], [8.62, 3.92, 19.614], [1.407, 3.918, 19.432], [3.353, 7.583, 24.498], [1.564, 9.139, 19.561], [-0.149, 7.585, 24.505], [8.602, 4.922, 23.401], [1.754, 2.369, 20.749], [5.103, 1.038, 24.857], [6.852, 7.582, 24.501], [3.35, 1.077, 22.906], [-0.068, 10.003, 15.77], [6.854, 9.049, 23.107], [5.103, 6.288, 24.871], [8.558, 9.199, 19.58], [-0.15, 2.334, 24.495], [8.515, 9.138, 17.456], [5.103, 10.165, 23.388], [-0.146, 6.332, 22.92], [8.6, 8.733, 24.929], [1.6, 10.169, 23.394], [5.099, 3.48, 24.918], [6.83, 6.559, 20.785], [3.382, 4.6, 19.55], [4.708, 8.542, 17.652], [6.918, 5.254, 19.273], [1.6, 1.042, 24.862], [8.6, 10.169, 23.395], [6.865, 1.376, 20.778], [1.605, 4.922, 23.395], [4.715, 5.676, 17.648], [8.598, 1.039, 24.868], [2.656, 0.724, 15.395], [1.588, 7.675, 20.956], [2.824, 7.22, 18.846], [1.552, -0.106, 21.263], [3.78, 7.08, 17.244], [4.121, 2.814, 13.508], [1.402, 0.679, 16.551], [8.58, 5.209, 21.264], [5.564, 2.131, 12.868], [2.029, 1.447, 17.991], [9.298, 3.347, 15.983], [8.651, 4.095, 17.433], [10.196, 6.79, 11.558], [2.564, 4.378, 14.828], [9.913, 7.282, 15.895], [6.338, 1.76, 16.19], [5.185, 5.177, 21.213], [1.521, 5.045, 16.079], [8.066, 1.689, 16.607], [7.824, 5.425, 12.248], [5.642, 0.375, 16.869], [8.19, 3.456, 14.654], [0.159, 2.057, 15.999], [6.909, 7.985, 19.343], [4.535, 7.317, 15.447], [-0.368, 8.61, 16.942], [8.575, -0.036, 21.244], [2.14, 6.674, 16.293], [10.459, 5.536, 12.627], [2.582, 4.498, 12.19], [-0.123, 7.925, 18.831], [5.543, 3.127, 17.04]]}, "run_times": ["melt and quench of 2 cells with the learned potential PET-MAD, 64 runs (174 atoms): 2,269 to 6,109 s each on 4 vCPUs (AMD EPYC, Intel Xeon).", "r²SCAN relaxation, 127 runs (174 atoms): 127 to 1,361 s each on 16 vCPUs (AMD EPYC, Intel Xeon).", "HSE06 single point, 4 runs (174 atoms): 421 to 807 s each on 16 vCPUs (AMD EPYC, Intel Xeon)."]}